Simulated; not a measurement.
{"formula": "LiFe2Cl6", "space_group": "C2", "property": "Bader charges", "method": {"name": "r²SCAN+U+rVV10 (U = 2.5 eV on Fe), with Bader's analysis of the density", "program": "our DFT code", "known_error": "In our tests on over 100 crystals, our DFT code's and VASP's mean charges of an element differed by 0.01 e in the median, and by about 0.3 e at most, in perchlorates, where our DFT code's match a calculation with all the electrons."}, "notes": ["Sites are numbered by element in the order of the structure's list, and are given only where an element's atoms differ by 0.05 e or more.", "A Bader charge is not an oxidation state: in a salt it's usually smaller, and in an alloy it also counts how the atoms share the space.", "Our own script averages the atoms' charges, and gives any maximum of the density on a bond between two like atoms of a non-metal or metalloid to those atoms.", "The remaining notes are on the crystal's structure and ground state.", "In our tests on five chlorides and bromides, the gap in r²SCAN with a U was up to 1.5 eV too narrow.", "r²SCAN+U+rVV10 can choose the wrong magnetic order, or give one to a crystal that really has none.", "With a U, an order of the d orbitals can distort a crystal far more than it really does."], "caution": "The crystal's structure or ground state is in some doubt; see the notes after the results.", "structure": {"cell": {"a": 12.239, "b": 11.048, "c": 6.395, "beta": 100.33}, "sites": [["Li", "2a", 0, 0, 0], ["Li", "2b", 0, 0.2004, 0.5], ["Fe", "4c", 0.1934, 0.5137, 0.5541], ["Fe", "4c", 0.2063, 0.7016, 0.0466], ["Cl", "4c", 0.1076, 0.1795, 0.8616], ["Cl", "4c", 0.1183, 0.8541, 0.8618], ["Cl", "4c", 0.1238, 0.0177, 0.3776], ["Cl", "4c", 0.1286, 0.353, 0.3743], ["Cl", "4c", 0.1286, 0.6773, 0.3662], ["Cl", "4c", 0.1311, 0.5202, 0.8625]], "relaxed_in": "r²SCAN+U+rVV10 (U = 2.5 eV on Fe)", "starting_structure": "a calculated one from the Alexandria database"}, "values": {"mean_charges_e": {"Li": 0.92, "Fe": 1.46, "Cl": -0.64}, "charges_of_unlike_sites_e": {"Fe1": 1.61, "Fe2": 1.32, "Cl1": -0.74, "Cl2": -0.7, "Cl3": -0.63, "Cl4": -0.6, "Cl5": -0.59, "Cl6": -0.59}, "mean_basin_volumes_Å3": {"Li": 3.7, "Fe": 12.4, "Cl": 30.7}}, "ground_state": {"method": "r²SCAN+U+rVV10", "program": "our DFT code", "energy_above_hull_meV_per_atom": 74, "magnetic_order": "antiferromagnetic", "kind_of_order_is_decided_in_this_method": false}, "notes_on_the_results": {"notes": ["The remaining notes are on the crystal's structure and ground state.", "The crystal's relaxation moved far from the starting structure.", "The crystal's relaxation began in space group C2/c with 18 atoms in the primitive cell, and didn't keep that symmetry.", "The magnetic order is undecided, since the lowest states are too close to rank with confidence.", "The gap depends on the order: in r²SCAN+U+rVV10 and on the same k-points, another state, with a net moment of 1.0 μB per formula unit, has a gap that is 0.05 eV narrower."]}, "run_times": {"this_property": ["Our DFT code, r²SCAN+U+rVV10 single point with Bader charges (18 atoms, 90 k-points, spin-polarised): 1.8 min on 16 vCPUs (Intel Xeon)."]}}